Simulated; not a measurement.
{"material": "amorphous SiO₂/largely crystalline HfO₂ with an oxide layer of 50% Bi and 50% Ca", "family": "dipole layers between amorphous silica and largely crystalline hafnia", "design": {"dopant": "Ca", "codopant": "Bi", "share": 50}, "added_cations_1e14_per_cm2": {"Bi": 3.63, "Ca": 3.63}, "method": "Learned potentials made this structure. NEP89 quenched the two films, and PET-MAD relaxed them, and then, with every mass set to 25 u, melted the middle of the stack at 5000 K, held it at 3200 K for 4.5 ps, cooled it to 1400 K in 9 ps and then to 100 K, and relaxed it. r²SCAN at 500 eV (PAW, Γ point, dipole correction) then relaxed it for up to 12 steps, towards 0.12 eV/Å. Atoms tagged 0 stayed where the potentials put them, and those tagged 2 moved as one body. The undoped stacks' and crystalline oxides' values were calculated beforehand in the DFT code, with the same PAW files. A threshold shift is the vacuum step of a blank, which is the same stack with a layer of HfO₂, less this stack's.", "check_against_measurements": "This method missed its check: for six elements, differences between mean shifts were 0.32 V off, where 0.25 was allowed and predicting no change gives 0.44. That supports a large change's direction, and not its size. The other quantities are unchecked. No measured shift was compared for Bi. No measured shift was compared for Ca.", "limits": "There is no silicon channel, gate metal or fixed charge, and the layer was put at the interface by hand. The potentials have no explicit long-range electrostatics. PET-MAD's energies favour large dipoles more than r²SCAN's do, so it probably exaggerates differences between layers. The slab's free faces can set its gap. The melt's height is fixed by an assumed volume for each oxide, which the added thickness mostly repeats.", "note": "This is one small glass. Its step scatters from glass to glass by 0.6 to 1.2 V, depending on the layer, so only the mean of many is a prediction. A state's shares are as the DFT code divides it among the atoms, and another division would give other shares.", "zero_of_the_shifts": "The blank only adds HfO₂ to HfO₂, which should shift nothing, yet its vacuum step lies 0.26 ± 0.05 V from that of the stack with no layer, for an unknown cause. So the zero of these shifts is unsure by about that much, and those from the blank were mostly more negative than the measured ones.", "threshold_shift_of_all_cells_V": {"mean": -0.897, "standard_error": 0.081, "cells": 127, "mean_from_the_stack_with_no_layer": -0.626}, "r2SCAN": {"vacuum_step_hafnia_less_silica_eV": -0.784, "slab_gap_eV": 3.928, "highest_filled_state_shares": {"Si": 0.04, "O": 0.93, "Hf": 0.0, "Ca": 0.01, "Bi": 0.01}, "lowest_empty_state_shares": {"Si": 0.01, "O": 0.44, "Hf": 0.06, "Ca": 0.02, "Bi": 0.46}, "threshold_shift_V": -0.821, "largest_force_left_eV_per_angstrom": 0.116, "dopants": {"Bi": {"effective_coordination_number": 3.16, "oxygen_bond_angstrom": 2.13, "share_of_its_oxygens_on_Si": 0.4, "share_of_its_oxygens_on_Hf": 0.4}, "Ca": {"effective_coordination_number": 4.64, "oxygen_bond_angstrom": 2.327, "share_of_its_oxygens_on_Si": 0.32, "share_of_its_oxygens_on_Hf": 0.68}}, "Si_O_Si_bridges": 43, "oxygens_on_one_Si": 9, "O_O_bonds": 0}, "structure_from_the_learned_potentials": {"cell_angstrom": [10.5, 10.5, 29.0], "elements": "Si Si O O Si O O Si O Si Si Si O O O O Si Si O O O O Si O O O O O Si O Si O O O O O Si O Si O Si O O O O O O O O O Si O Si Si Si Si O Si O O O O O Si Si O O O O O O Si O Hf O Hf O O O O O O O O O Hf O Hf Hf O O O O O O Hf Hf O Hf Hf O O O O O O Hf Hf O Hf Hf Hf O O Hf O Hf O O Hf O Hf O O Hf Hf O Hf O O O O O O Hf O O O O Hf O Hf O O O O O Ca O Ca O Bi O O Bi O Bi Ca Bi Ca O O", "tags": "011000010001101000101101010110100101011010111000000101110001111011010101222121111121211212211212111121122221112122212222222212112221112211221111111111111111111111", "positions_angstrom": [[4.136, 7.156, 6.258], [8.263, 1.649, 12.62], [8.117, 1.997, 10.98], [8.192, 3.64, 8.577], [0.783, 10.255, 5.91], [3.46, 0.611, 8.942], [5.888, 6.121, 8.477], [1.102, 3.476, 10.95], [10.328, 5.417, 7.855], [1.398, 2.364, 6.404], [1.23, 7.497, 5.829], [5.823, 8.654, 11.159], [6.891, 0.88, 12.93], [1.045, 3.868, 5.98], [2.261, 3.43, 9.832], [9.166, 0.664, 8.775], [3.33, 0.616, 7.335], [4.938, 7.411, 8.874], [5.988, 4.572, 12.862], [4.761, 0.127, 6.796], [7.041, 5.698, 18.167], [8.146, 5.702, 13.734], [5.347, 4.935, 7.455], [3.287, 0.695, 11.699], [4.253, 4.158, 8.364], [5.823, 8.619, 12.778], [7.31, 9.97, 7.011], [1.221, 6.656, 9.909], [8.871, 8.02, 10.564], [4.71, 5.647, 6.139], [8.502, 3.338, 10.161], [0.608, 2.029, 7.785], [0.932, 1.259, 5.275], [0.979, 0.688, 10.16], [3.703, 7.352, 7.817], [4.115, 4.693, 11.069], [5.804, 9.42, 7.08], [4.743, 2.328, 10.24], [7.603, 4.544, 12.745], [8.168, 1.87, 6.63], [0.056, 1.396, 9.159], [9.794, 10.191, 6.507], [2.263, 1.044, 14.111], [5.402, 10.195, 10.689], [0.782, 4.868, 11.66], [0.265, 6.257, 5.386], [1.03, 7.616, 7.459], [5.348, 8.243, 6.012], [2.071, 10.156, 6.929], [5.714, 8.797, 8.583], [7.937, 3.423, 7.003], [10.218, 3.0, 10.064], [8.584, 0.428, 7.254], [4.246, 0.772, 10.355], [3.882, 3.658, 9.846], [0.664, 6.48, 11.437], [6.418, 3.913, 6.826], [10.377, 4.962, 6.293], [2.784, 7.264, 5.402], [4.711, 7.614, 10.475], [9.468, 9.284, 11.265], [8.049, 4.551, 11.133], [7.25, 8.055, 10.641], [0.256, 6.779, 8.624], [2.782, 1.794, 12.817], [9.624, 1.011, 13.17], [2.973, 2.084, 6.706], [9.406, 7.599, 9.059], [0.846, 8.879, 5.059], [8.19, 3.148, 13.346], [8.918, 4.305, 6.048], [4.395, 4.451, 12.66], [3.491, 0.304, 23.877], [10.111, 7.301, 22.413], [5.977, 2.052, 22.113], [8.412, 5.583, 19.804], [5.975, 5.551, 22.12], [4.583, 7.301, 20.339], [6.857, 10.258, 15.67], [6.874, 2.263, 18.27], [3.515, 5.378, 13.604], [8.532, 7.674, 15.8], [0.726, 9.05, 22.121], [10.259, 10.33, 16.208], [0.724, 5.552, 22.126], [0.591, 7.294, 18.711], [9.702, 5.53, 18.134], [2.198, 2.052, 23.505], [8.441, 9.492, 16.626], [8.74, 3.8, 23.882], [8.7, 2.057, 21.918], [1.748, 5.671, 18.175], [7.169, 0.289, 20.246], [3.453, 2.059, 21.921], [4.602, 3.832, 20.235], [10.111, 3.802, 22.41], [3.314, 2.051, 19.845], [7.327, 3.901, 20.029], [0.575, 3.956, 18.518], [8.218, 1.894, 19.75], [5.976, 9.051, 22.118], [2.338, 3.875, 15.931], [9.86, 3.733, 20.096], [3.452, 9.05, 21.924], [3.489, 3.801, 23.88], [8.698, 5.55, 21.925], [2.197, 5.55, 23.51], [3.117, 9.18, 19.699], [0.186, 5.829, 14.977], [8.339, 9.194, 19.839], [2.197, 9.05, 23.508], [0.289, 0.178, 18.251], [8.74, 0.304, 23.872], [8.738, 7.301, 23.883], [7.446, 9.05, 23.506], [9.897, 0.262, 20.24], [10.114, 0.302, 22.405], [6.298, 3.8, 23.931], [3.448, 5.55, 21.923], [7.448, 2.052, 23.502], [3.488, 7.3, 23.878], [4.864, 0.302, 22.407], [6.301, 0.303, 23.931], [1.048, 3.8, 23.937], [3.188, 5.6, 19.797], [7.446, 5.55, 23.508], [7.071, 8.888, 18.132], [5.846, 3.958, 18.517], [1.051, 0.302, 23.931], [1.048, 7.303, 23.941], [6.298, 7.302, 23.934], [2.02, 0.594, 19.42], [4.436, 0.337, 20.238], [4.438, 8.871, 18.268], [4.86, 3.801, 22.406], [8.7, 9.048, 21.923], [4.512, 5.717, 18.336], [9.644, 8.731, 18.274], [0.726, 2.053, 22.118], [4.861, 7.299, 22.407], [1.61, 8.991, 18.216], [5.782, 7.352, 18.737], [9.888, 7.173, 20.307], [2.09, 3.735, 19.8], [0.432, 2.202, 17.598], [3.984, 2.878, 13.06], [7.316, 7.346, 20.123], [0.301, 1.669, 15.069], [5.672, 4.102, 16.402], [0.712, 10.149, 12.058], [2.089, 7.346, 20.083], [4.168, 2.784, 15.915], [1.222, 7.434, 12.577], [8.705, 0.545, 18.156], [5.577, 10.304, 14.022], [9.516, 6.714, 11.421], [9.584, 7.327, 13.889], [8.168, 5.501, 16.188], [2.293, 5.873, 15.295], [5.8, 0.289, 18.28], [4.204, 2.355, 18.044], [1.459, 2.531, 12.197]]}, "structure_after_r2SCAN": {"cell_angstrom": [10.5, 10.5, 29.0], "elements": "Si Si O O Si O O Si O Si Si Si O O O O Si Si O O O O Si O O O O O Si O Si O O O O O Si O Si O Si O O O O O O O O O Si O Si Si Si Si O Si O O O O O Si Si O O O O O O Si O Hf O Hf O O O O O O O O O Hf O Hf Hf O O O O O O Hf Hf O Hf Hf O O O O O O Hf Hf O Hf Hf Hf O O Hf O Hf O O Hf O Hf O O Hf Hf O Hf O O O O O O Hf O O O O Hf O Hf O O O O O Ca O Ca O Bi O O Bi O Bi Ca Bi Ca O O", "tags": "011000010001101000101101010110100101011010111000000101110001111011010101222121111121211212211212111121122221112122212222222212112221112211221111111111111111111111", "positions_angstrom": [[4.136, 7.156, 6.258], [8.364, 1.433, 12.475], [8.078, 1.886, 10.88], [8.192, 3.64, 8.577], [0.783, 10.255, 5.91], [3.46, 0.611, 8.942], [5.888, 6.121, 8.477], [1.09, 3.529, 10.936], [10.328, 5.417, 7.855], [1.398, 2.364, 6.404], [1.23, 7.497, 5.829], [5.768, 8.617, 11.166], [7.327, 0.291, 12.902], [1.045, 3.868, 5.98], [2.257, 3.48, 9.825], [9.166, 0.664, 8.775], [3.33, 0.616, 7.335], [4.938, 7.411, 8.874], [6.005, 4.556, 12.906], [4.761, 0.127, 6.796], [6.506, 5.512, 17.997], [8.317, 5.373, 13.76], [5.347, 4.935, 7.455], [3.246, 0.705, 11.646], [4.253, 4.158, 8.364], [5.619, 8.544, 12.772], [7.31, 9.97, 7.011], [1.211, 6.666, 9.903], [8.837, 8.024, 10.533], [4.71, 5.647, 6.139], [8.509, 3.257, 10.136], [0.608, 2.029, 7.785], [0.932, 1.259, 5.275], [1.018, 0.633, 10.118], [3.703, 7.352, 7.817], [4.152, 4.69, 11.084], [5.804, 9.42, 7.08], [4.742, 2.33, 10.232], [7.607, 4.338, 12.744], [8.168, 1.87, 6.63], [0.078, 1.361, 9.156], [9.794, 10.191, 6.507], [2.239, 0.979, 14.03], [5.382, 10.194, 10.722], [0.721, 4.906, 11.646], [0.265, 6.257, 5.386], [1.03, 7.616, 7.459], [5.348, 8.243, 6.012], [2.071, 10.156, 6.929], [5.714, 8.797, 8.583], [7.937, 3.423, 7.003], [10.222, 2.952, 10.072], [8.584, 0.428, 7.254], [4.237, 0.778, 10.34], [3.882, 3.674, 9.855], [0.612, 6.524, 11.42], [6.418, 3.913, 6.826], [10.377, 4.962, 6.293], [2.784, 7.264, 5.402], [4.662, 7.606, 10.453], [9.467, 9.323, 11.121], [8.068, 4.428, 11.154], [7.211, 8.05, 10.678], [0.256, 6.779, 8.624], [2.743, 1.794, 12.765], [9.844, 1.052, 12.927], [2.973, 2.084, 6.706], [9.376, 7.569, 9.032], [0.846, 8.879, 5.059], [7.976, 2.845, 13.284], [8.918, 4.305, 6.048], [4.401, 4.451, 12.686], [2.939, 0.076, 23.634], [9.558, 7.073, 22.17], [5.425, 1.824, 21.87], [7.888, 5.377, 19.576], [5.422, 5.323, 21.877], [4.026, 7.065, 20.095], [6.279, 10.131, 15.602], [6.35, 2.046, 18.037], [3.538, 5.378, 13.633], [8.079, 7.501, 15.59], [0.173, 8.822, 21.878], [9.804, 10.122, 15.957], [0.171, 5.324, 21.884], [0.058, 7.061, 18.41], [9.17, 5.297, 17.902], [1.646, 1.824, 23.262], [7.956, 9.339, 16.402], [8.187, 3.572, 23.639], [8.148, 1.829, 21.675], [1.249, 5.409, 17.93], [6.647, 0.045, 19.971], [2.901, 1.831, 21.678], [4.063, 3.632, 20.004], [9.558, 3.574, 22.167], [2.79, 1.824, 19.61], [6.794, 3.687, 19.814], [0.042, 3.729, 18.302], [7.688, 1.66, 19.514], [5.423, 8.823, 21.875], [2.167, 3.635, 15.654], [9.316, 3.487, 19.858], [2.899, 8.822, 21.682], [2.936, 3.573, 23.637], [8.145, 5.323, 21.682], [1.644, 5.322, 23.267], [2.579, 8.951, 19.461], [0.322, 6.074, 15.206], [7.818, 8.947, 19.61], [1.644, 8.822, 23.265], [-0.208, -0.037, 18.027], [8.187, 0.076, 23.629], [8.185, 7.074, 23.64], [6.893, 8.822, 23.263], [9.362, 0.032, 19.994], [9.561, 0.074, 22.162], [5.746, 3.572, 23.688], [2.896, 5.323, 21.68], [6.895, 1.824, 23.259], [2.936, 7.073, 23.635], [4.311, 0.074, 22.164], [5.748, 0.076, 23.688], [0.496, 3.572, 23.694], [2.654, 5.369, 19.557], [6.893, 5.322, 23.265], [6.571, 8.659, 17.891], [5.348, 3.742, 18.339], [0.498, 0.075, 23.688], [0.496, 7.076, 23.698], [5.745, 7.074, 23.691], [1.497, 0.369, 19.193], [3.9, 0.107, 19.994], [3.902, 8.638, 18.038], [4.308, 3.573, 22.163], [8.147, 8.82, 21.68], [3.973, 5.506, 18.065], [9.133, 8.549, 18.035], [0.173, 1.825, 21.875], [4.308, 7.071, 22.164], [1.092, 8.77, 17.966], [5.259, 7.15, 18.531], [9.353, 6.96, 20.031], [1.553, 3.502, 19.577], [0.024, 1.999, 17.343], [3.983, 2.849, 13.032], [6.764, 7.136, 19.93], [0.199, 1.494, 14.967], [5.322, 3.957, 16.193], [0.798, 9.959, 11.97], [1.534, 7.108, 19.804], [3.932, 2.488, 15.711], [1.181, 7.529, 12.497], [8.226, 0.395, 17.879], [5.491, 10.413, 13.709], [9.465, 6.729, 11.399], [9.544, 7.197, 14.004], [7.406, 5.344, 15.951], [2.4, 5.711, 15.49], [5.277, 0.056, 18.008], [3.73, 2.155, 17.844], [1.484, 2.609, 12.176]]}, "run_times": ["melt and quench of 2 cells with the learned potential PET-MAD, 64 runs (162 atoms): 3,067 to 6,773 s each on 4 vCPUs (AMD EPYC, Intel Xeon).", "r²SCAN relaxation, 128 runs (162 atoms): 112 to 903 s each on 16 vCPUs (AMD EPYC, Intel Xeon).", "HSE06 single point, 4 runs (162 atoms): 463 to 796 s each on 16 vCPUs (AMD EPYC)."]}